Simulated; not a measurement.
{"series": "Ir(CH2CHCH2)3* + O* → Ir(CH2CHCH2)2(CH2CCH2)* + OH* on Ir(211)", "what_changes": "the layer that covers the face", "about": "These values are gathered from the members' own records, and the series may have further members that aren't given here. A pair of members is compared in the methods that have both. The methods disagree on it if two put it in opposite orders, each by more than any stated margin, and it's otherwise too close to tell if one is within that margin. Signs are counted likewise. A percentage is null where the mean size is within the margin. Agreement between methods doesn't show that they're right.", "quantities": [{"quantity": "the top above the reactants, in eV", "methods_and_checks": ["Plane-wave PAW DFT. rev-vdW-DF2 made the structures and vibrations, from starts that learned potentials proposed, and r²SCAN+rVV10, optB88-vdW and RPBE are single points on those structures. optB88-vdW is close kin to rev-vdW-DF2, so their agreement shows little. RPBE has no dispersion, so it binds large fragments too weakly, to the slab and to each other. A star marks what is adsorbed. Energies are electronic, with no zero-point energy unless they say so. PET-MAD ran with D3 dispersion. A covered cell keeps its whole layer, and no barrier to getting through that is counted. Against 15 barriers of small molecules on Ru, Rh, Ir and NiAl, derived from measurements (three are those of functionals that match molecular beams, one of them RPBE), the mean absolute error was 0.41 eV (46% of the mean size) in rev-vdW-DF2, 0.50 (55%) in r²SCAN+rVV10, 0.35 (39%) in optB88-vdW and 0.16 (18%) in RPBE. On average rev-vdW-DF2 put the 7 from the gas 0.56 eV (77%) too low, the 5 splittings on the surface 0.29 eV (31%) too low and the 3 recombinations 0.28 eV (22%) too high. In rev-vdW-DF2, 29 differences between them of over 0.2 eV (0.87 on average) were 58% off, and 86% had the right sign. So rev-vdW-DF2 missed our pass mark (0.2 eV and 25%, with differences under 50% off and 85% right in sign). RPBE met it. Trends between faces are barely tested. No measured case had a halogen, a precursor or a large ligand, or was on Mo or a silicide. That check is of clean faces. Among spectators only two values were checked, water's binding among O on Ru and CO's barrier to burning among O on Rh (with 0.44 of a layer, against the measured 0.5), and the mean absolute error was 0.18 eV (20% of the mean size) in rev-vdW-DF2, 0.33 (37%) in r²SCAN+rVV10, 0.18 (21%) in optB88-vdW and 0.27 (30%) in RPBE. These are too few for a pass."], "members": [{"member": "none", "r²SCAN+rVV10": 2.72, "optB88-vdW": 2.49, "RPBE": 2.88}, {"member": "O*, 14 in the cell, or 7.7 a nm²", "note": "Its own record lists doubts. ", "rev-vdW-DF2": 0.86, "r²SCAN+rVV10": 0.32, "optB88-vdW": 1.26, "RPBE": 2.92}]}]}